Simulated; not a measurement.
{"formula": "NdCrB4", "space_group": "Pbam", "property": "magnetic moments under pressure", "method": {"name": "r²SCAN, from cells of slightly less and more volume with the shape and atoms relaxed, at 0 K", "program": "our DFT code", "known_error": "In our tests of r²SCAN on three strongly magnetic metals, the net moment's fall with pressure was within 12% of the measured one in two of them, but three times too small in YFe₂, and in 29 crystals whose d ln m/d ln V was 1 or more, another meta-GGA found no magnetic order in half, and typically differed by a factor of two in the rest; none of those tests used our PAW files with 4f in the core."}, "notes": ["The remaining notes are on the crystal's structure and ground state.", "Nd is calculated as trivalent, with its 4f electrons held in the core, so their moment and levels are left out. Its PAW file is pslibrary's, regenerated with an added f projector that was set by agreement with VASP.", "r²SCAN can give a metal moments that are too large, or that the real one lacks, and can choose the wrong order."], "structure": {"cell": {"a": 6.056, "b": 11.718, "c": 3.564}, "sites": [["Nd", "4g", 0.1221, 0.1516, 0], ["Cr", "4g", 0.1245, 0.4179, 0], ["B", "4h", 0.0252, 0.6882, 0.5], ["B", "4h", 0.1113, 0.5452, 0.5], ["B", "4h", 0.1419, 0.9672, 0.5], ["B", "4h", 0.2227, 0.8171, 0.5]], "relaxed_in": "r²SCAN", "starting_structure": "a calculated one from the Materials Project"}, "values": {"log_moment_slope_with_log_volume": 1.81, "hydrostatic_bulk_modulus_GPa": 190}, "ground_state": {"method": "r²SCAN", "program": "our DFT code", "energy_above_hull_meV_per_atom": 0, "magnetic_order_without_4f_moments": "antiferromagnetic"}, "notes_on_the_results": {"notes": ["With 2% less and more volume (steps of 0.02 in ln V), and the shape and atoms relaxed, in the same magnetic order, the pressure changes by +3.96 and −3.65 GPa, which is a bulk modulus of 190 GPa. Each 1% of volume changes a by 0.31%, b by 0.31% and c by 0.38%.", "The integral of the spin density's size, which is 0.41 μB per atom, changes by −3.62% when squeezed and by +3.61% when stretched, so d ln m/d ln V is 1.81."]}, "run_times": {"this_property": ["Our DFT code, r²SCAN relaxation in a fixed cell, 6 runs (24 atoms, 360 k-points, spin-polarised): from 52 s (2 steps) to 97 s (4 steps) on 16 vCPUs (AMD EPYC), summing to 8.0 min."]}}